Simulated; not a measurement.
{"formula": "Cu2Zn", "space_group": "I4_1/amd", "property": "relaxed structure and formation energy", "method": {"name": "r²SCAN", "program": "dft", "known_error": "On alloys and other crystals with few anions or none in our tests, it missed measured formation enthalpies by 0.05 eV per atom and volumes by 1.5% on average. Its competing phases and elements may have used any of our builds. Put on one zero, their energies agreed within 0.13 meV per atom in nine of ten, but about one magnetic run in fifty ended in another state."}, "notes": ["A learned potential took the relaxation's first steps, and DFT finished it. No distortion of lower symmetry was looked for, except any that an order of spins or orbitals brings, so the crystal may be unstable against one.", "The hull is built from a list of measured and predicted phases of these elements, in the same method. Most of those were relaxed by a learned potential and then loosely by DFT, which in a few left the potential's cell as it was.", "In our tests the cohesive energies of 22 transition metals missed by 0.4 eV per atom on average, and a compound carries its elements' errors in proportion.", "The states at the Fermi level are averaged over about 0.1 eV.", "A label such as Cu1 counts that element's sites, in the structure's order.", "The formation energy is relative to fcc Cu and hcp Zn."], "caution": "Some of these results are doubtful; see the notes after them.", "structure": {"origin_choice": 2, "cell": {"a": 3.636, "c": 21.963}, "sites": [["Cu", "8e", 0, 0.25, 0.1255], ["Cu", "8e", 0, 0.25, 0.2922], ["Zn", "8e", 0, 0.25, 0.7934]], "relaxed_in": "r²SCAN", "before_relaxation": {"source": "a calculated one from the Alexandria database", "space_group": "I4_1/amd", "origin_choice": 2, "cell": {"a": 3.644, "c": 22.835}, "sites": [["Cu", "8e", 0, 0.25, 0.1253], ["Cu", "8e", 0, 0.25, 0.2923], ["Zn", "8e", 0, 0.25, 0.7938]]}}, "values": {"formation_energy_eV_per_atom": -0.084, "energy_above_hull_meV_per_atom": 3, "cohesive_energy_eV_per_atom": 3.17, "band_gap_eV": 0.0, "states_at_fermi_level_per_eV_per_atom": 0.28, "unenhanced_sommerfeld_coefficient_mJ_per_K2_per_mol_of_atoms": 0.66, "density_g_per_cm3": 8.81, "volume_Å3_per_atom": 12.1, "magnetic_order": "none", "dimensions_of_bonding": 3, "is_polar": false, "nearest_neighbours_Å": {"Cu–Zn": 2.54, "Cu–Cu": 2.56}, "neighbours": {"Cu1": "4 Zn (2 at 2.54 and 2 at 2.56 Å) and 8 Cu (2 at 2.56, 4 at 2.57 and 2 at 2.58 Å) [cuboctahedron]", "Cu2": "6 Cu (2 at 2.56, 2 at 2.58 and 2 at 2.60 Å) and 6 Zn (4 at 2.57 and 2 at 2.62 Å) [cuboctahedron]", "Zn": "10 Cu at 2.54 to 2.62 Å and 2 Zn at 2.63 Å [cuboctahedron]"}, "lowest_mixture_of_other_formulas": [{"formula": "Cu3Zn", "space_group": "Pm-3m", "share_of_atoms": 0.772, "formation_energy_eV_per_atom": -0.076, "structure_is_by_analogy": true}, {"formula": "Cu5Zn8", "space_group": "I-43m", "share_of_atoms": 0.228, "formation_energy_eV_per_atom": -0.126, "structure_is_from": "the Materials Project"}], "energy_above_that_mixture_meV_per_atom": 3}, "notes_on_the_results": {"notes": ["Another structure of this formula, one from Alexandria in space group Cmmm, lies 3 meV per atom above the crystal, which counts as a tie, and has nearly the same volume.", "No lower state came from starting with parallel spins."]}, "run_times": {"relaxation_and_ground_state": ["The learned potential PET-MAD, first guess at the structure, which DFT may not use (12 atoms): 19 s on 4 vCPUs (AMD EPYC).", "r²SCAN single point, 5 runs (12 atoms): from 11 s (81 k-points, spin-polarised) to 31 s (256 k-points, spin-polarised, light settings) on 4 vCPUs (Intel Xeon), summing to 1.7 min.", "r²SCAN relaxation, 2 runs (12 atoms): 11 s (256 k-points, 7 steps) and 15 s (675 k-points, 5 steps) on 16 vCPUs (Intel Xeon).", "r²SCAN single point with band energies (12 atoms, 324 k-points, bands at 157 k-points): 10 s on 16 vCPUs (Intel Xeon).", "Together these used 18 vCPU-minutes."]}}